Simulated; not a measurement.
{"formula": "K3Np3SnS8", "space_group": "R-3m", "property": "plasma frequency and Fermi velocity", "method": {"name": "r²SCAN+rVV10", "program": "The DFT code and BoltzTraP2 26.3.1", "known_error": "In our tests on 28 metals, its plasma frequencies missed the measured ones by 13% in the median and were mostly too high, most of all in the magnets Fe and FeSn, at 1.7 and 2.6 times the measured."}, "notes": ["BoltzTraP2 interpolated the bands from 8672 irreducible k-points. The sums over the Fermi surface are at 300 K, without spin–orbit coupling. The plasma frequency is Drude's, unscreened. All electrons are taken to have one mean free path λ, which isn't calculated. Correlations that make electrons heavier are left out.", "In reality an actinide's 5f bands are much changed by spin–orbit coupling and by correlation, which are left out, so these figures are only a rough guide wherever those bands reach the Fermi level.", "These are the figures of the magnetic order that is given, and can change much with that order.", "The remaining notes are on the crystal's structure and ground state.", "A partly filled 5f shell has several states in r²SCAN, and a calculation can end in one that is up to 0.1 eV per atom above the lowest, with another gap and another ranking of the magnetic orders.", "The ground state's moments on neptunium are the spins alone, without the orbital moments that spin–orbit coupling brings. The real moments on neptunium, and their order, may be quite different, or they may vanish.", "r²SCAN+rVV10 can give a metal moments that are too large, or that the real one lacks, and can choose the wrong order."], "caution": "The crystal's structure or ground state is in some doubt; see the notes after the results.", "values": {"plasma_frequency_eV": 1.76, "rms_fermi_velocity_1e5_m_per_s": 3.1, "resistivity_times_mean_free_path_1e-16_ohm_m2": 54.9, "lowest_plasma_frequency_eV": 0.25, "highest_plasma_frequency_eV": 2.15, "resistivity_times_mean_free_path_along_best_axis_1e-16_ohm_m2": 36.9, "resistivity_times_mean_free_path_along_worst_axis_1e-16_ohm_m2": null, "spin_polarisation_of_current_percent": 18}, "structure": {"cell": {"a": 8.13, "c": 21.927}, "sites": [["K", "9d", 0.5, 0, 0.5], ["Np", "9e", 0.5, 0, 0], ["Sn", "3a", 0, 0, 0], ["S", "6c", 0, 0, 0.2647], ["S", "18h", 0.173, 0.827, 0.6012]], "relaxed_in": "r²SCAN+rVV10", "starting_structure": "a calculated one from the Alexandria database"}, "ground_state": {"method": "r²SCAN+rVV10", "program": "dft", "energy_above_hull_meV_per_atom": 38, "magnetic_order": "ferromagnetic", "kind_of_order_is_decided_in_this_method": false}, "notes_on_the_results": {"notes": ["The plasma frequency is 2.15 eV in the ab plane and 0.25 along c, with a root mean square of 1.76.", "The resistivity times λ is 36.9 × 10⁻¹⁶ Ω m² in the ab plane and 2700 along c, with a harmonic mean of 54.9. A product of over 999 isn't given as a value, since it is only rough, and the k-mesh's noise can make it far too low.", "The mean plasma frequency is 1.35 eV for the majority spin and 1.12 eV for the minority spin, which add in squares. In these sums the two spins have 0.29 and 0.05 states per eV and atom, with root-mean-square velocities of 2.59 and 5.16 × 10⁵ m/s. With one relaxation time, the current's spin polarisation is 18%, in favour of the majority spin.", "The remaining notes are on the crystal's structure and ground state.", "The magnetic order is undecided, since the lowest states are too close to rank with confidence.", "The ground state's Fermi level lies about 0.7 eV below a gap of about 0.5 eV, with 2 holes between them for every 15 atoms. r²SCAN puts the filled 5f levels of neptunium too high and the empty ones too low, which can close a gap, and then makes its magnetic order unreliable.", "Spin–orbit coupling takes the ground state's density of states at the Fermi level from 0.32 to 0.42 per eV per atom."]}, "run_times": {"this_property": ["r²SCAN+rVV10 single point with band energies, 34 runs (15 atoms, 6×6×6 k-mesh, spin-polarised): from 83 s (bands at 65 k-points) to 9.1 min (bands at 542 k-points) on 16 vCPUs, summing to 2.7 h.", "BoltzTraP2, band interpolation and Boltzmann transport, 6 runs (15 atoms, 6 bands): from 2 s (32 irreducible k-points) to 82 s (3,009 irreducible k-points) on 4 vCPUs (AMD EPYC), summing to 1.8 min.", "BoltzTraP2, band interpolation and Boltzmann transport (15 atoms, 6 bands, 8,672 irreducible k-points): 4.5 min on 32 vCPUs (Intel Xeon).", "Together these used 46 vCPU-hours."]}}